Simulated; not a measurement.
{"formula": "MnNbO3F", "space_group": "P2_1/m", "property": "Bader charges", "method": {"name": "r²SCAN+U (U = 1.7 eV on Mn), with Bader's analysis of the density", "program": "our DFT code", "known_error": "In our tests on over 100 crystals, our DFT code's and VASP's mean charges of an element differed by 0.01 e in the median, and by about 0.3 e at most, in perchlorates, where our DFT code's match a calculation with all the electrons."}, "notes": ["Sites are numbered by element in the order of the structure's list, and are given only where an element's atoms differ by 0.05 e or more.", "A Bader charge is not an oxidation state: in a salt it's usually smaller, and in an alloy it also counts how the atoms share the space.", "Our own script averages the atoms' charges, and gives any maximum of the density on a bond between two like atoms of a non-metal or metalloid to those atoms.", "The remaining notes are on the crystal's structure and ground state.", "In our tests on oxides of divalent Mn or Ni, the gap in r²SCAN with a U was mostly too narrow, by up to 1.8 eV.", "r²SCAN+U can choose the wrong magnetic order, or give one to a crystal that really has none."], "structure": {"cell": {"a": 6.529, "b": 3.695, "c": 6.894, "beta": 111.55}, "sites": [["Mn", "2e", 0.1476, 0.25, 0.2027], ["Nb", "2e", 0.3303, 0.25, 0.783], ["O", "2e", 0.0947, 0.25, 0.8808], ["O", "2e", 0.1954, 0.25, 0.5087], ["O", "2e", 0.5757, 0.25, 0.14], ["F", "2e", 0.6493, 0.25, 0.7556]], "relaxed_in": "r²SCAN+U (U = 1.7 eV on Mn)", "starting_structure": "a calculated one from the Open Quantum Materials Database"}, "values": {"mean_charges_e": {"Mn": 1.62, "Nb": 2.84, "O": -1.21, "F": -0.81}, "charges_of_unlike_sites_e": {"O1": -1.28, "O2": -1.1, "O3": -1.25}, "mean_basin_volumes_Å3": {"Mn": 10.6, "Nb": 9.5, "O": 14.5, "F": 13.6}}, "ground_state": {"method": "r²SCAN+U", "program": "our DFT code", "energy_above_hull_meV_per_atom": 35, "magnetic_order": "antiferromagnetic"}, "notes_on_the_results": {"notes": ["The remaining notes are on the crystal's structure and ground state.", "The crystal's relaxation began in space group P-1 with 12 atoms in the primitive cell, and ended within 0.03 Å of the higher symmetry of space group P2_1/m."]}, "run_times": {"this_property": ["Our DFT code, r²SCAN+U single point with Bader charges (24 atoms, 140 k-points, spin-polarised): 62 s on 16 vCPUs (AMD EPYC)."]}}